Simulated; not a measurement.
{"series": "the passivants of one O vacancy (at O181, a vacancy of O) in a stack of GeO₂ on Ge(001), by the passivant", "what_changes": "the passivant", "about": "These values are gathered from the members' own records, and the series may have further members that aren't given here. A pair of members is compared in the methods that have both. The methods disagree on it if two put it in opposite orders, each by more than any stated margin, and it's otherwise too close to tell if one is within that margin. Signs are counted likewise. A percentage is null where the mean size is within the margin. Agreement between methods doesn't show that they're right.", "quantities": [{"quantity": "the binding energy against the free atoms or radicals, in eV, with the Fermi level at mid-gap in Ge", "methods_and_checks": ["Plane-wave PAW DFT, with waves that fade out about a cutoff of 510 eV and end at 561, the one k-point (¼, ¼, ¼) and 0.01 eV of Gaussian smearing. The meta-GGA r²SCAN and the screened hybrid HSE06 each relaxed all the atoms, at a fixed lattice. The learned potential PET-MAD proposed the forms. Each defect is in its lowest held charge, and a group such as OH is whole unless a note says otherwise. A layer's band edges are calculated apart, in the same functional on a k-mesh, and lined up by the potential at its inner atoms. They are the bulk material's, and lack a thin layer's confinement, though a monolayer's are those of the lone sheet. A crystal's have r²SCAN's shift from spin–orbit coupling, which nothing else has, and a glass's lie in the tails of its bands. Against 10 measured activation energies of H₂'s reaction with dangling bonds and of the H's loss, with zero-point terms, HSE06 was 0.35 eV off on average (16% of their size). That missed our marks, but beat predicting no change between like cases. The others' mean misses were: HISS 0.36 eV (17%), r²SCAN 0.39 eV (18%). At the Si and Ge of a channel, its barriers counted from H₂ in the gas were on average 0.33 eV too low (21%), and its energies to free an H atom 0.48 eV too high (18%). Some of the measured barriers count from H₂ dissolved in the oxide, which could move that first error by 0.1 eV (6%) either way. Those are all in Si, SiGe, SiC or SiO₂, and no other material's, passivant's or step's energy was checked. r²SCAN's anharmonic X–H stretches were on average 2.6% from 12 measured ones, some of them on free surfaces. That failed our check, as it did no better between like cases than predicting no change. Against 10 measured levels of dangling bonds at Si and SiC under SiO₂, HSE06 was 0.58 eV off on average (28% of the gap). That failed our check, as it did no better between like cases than predicting no change. On Si its +1/0 levels were on average 0.31 eV too low (28%), and its 0/−1 levels 0.13 eV too high (12%). On SiC those of a C adatom over a second-layer C, which may not be the measured centre, were 2.01 eV too high (62%). Against 46 measured levels of main-group defects in bulk crystals, placed in the middle of such stacks' channels, HSE06 gave a value for 43, and was 0.13 eV off on average (7% of the gap). That missed our marks, but beat predicting no change between like cases. Against 24 measured levels of transition metals placed likewise, HSE06 was 0.18 eV off on average (13% of the gap). That passed our check. Against 9 measured levels in insulators, which are less surely assigned, HSE06 gave a value for 7, and was 0.54 eV off on average (8% of the insulator's calculated gap), mostly too low. That missed our marks, but beat predicting no change between like cases. Against 36 measured valence offsets at insulators, HSE06 was 0.73 eV off on average (36% of their size), mostly too low. That missed our marks, but beat predicting no change between like cases. HSE06's isotropic hyperfine couplings were a median of 22% from 9 measured ones. That missed our marks, but beat predicting no change between like cases. For GeO₂ on Ge(001), the HSE06 barrier for holes from Ge into amorphous GeO₂, as a mean over its interfaces, is 0.64 eV (16%) under the median of 3 laboratories' measurements, which span 0.9 eV. "], "members": [{"member": "2 F", "HSE06": 8.57, "HISS": 8.73, "r²SCAN": 9.04}, {"member": "2 H", "HSE06": 5.23, "HISS": 5.3, "r²SCAN": 5.36}, {"member": "Cl", "note": "At mid-gap HSE06 has the charge 0 when bare, and +1 with the passivant. With the passivant: In HSE06 these atoms have left their sites in the clean stack, by up to 2.6 Å: in charge +1 and −1, Ge121. The energies and levels of such a charge include that rearrangement.", "HSE06": 2.61, "HISS": 2.74, "r²SCAN": 2.82}, {"member": "F", "note": "At mid-gap HSE06 has the charge 0 when bare, and +1 with the passivant.", "HSE06": 4.18, "HISS": 4.38, "r²SCAN": 4.36}, {"member": "H", "note": "At mid-gap HSE06 has the charge 0 when bare, and −1 with the passivant. In HSE06's charge +3 the passivant has left the vacancy's neighbours, and bonds only to O150. That charge's energies and levels are those of the open vacancy with the passivant beside it. In HSE06's charge +2 the passivant has left the vacancy's neighbours, and bonds only to O150. That charge's energies and levels are those of the open vacancy with the passivant beside it. In HSE06's charge 0 the passivant has left the vacancy's neighbours, and bonds only to O183. That charge's energies and levels are those of the open vacancy with the passivant beside it. In HSE06's charge −1 the passivant has left the vacancy's neighbours, and bonds only to O183. That charge's energies and levels are those of the open vacancy with the passivant beside it.", "HSE06": 2.34, "HISS": 2.42, "r²SCAN": 2.45}, {"member": "H and F", "HSE06": 6.92, "HISS": 7.08, "r²SCAN": 7.26}, {"member": "H and OH", "HSE06": 5.95, "HISS": 6.07, "r²SCAN": 6.24}, {"member": "N", "note": "At mid-gap HSE06 has the charge 0 when bare, and −1 with the passivant.", "HSE06": 4.3, "HISS": 4.12, "r²SCAN": 4.4}, {"member": "NH", "HSE06": 4.73, "HISS": 4.84, "r²SCAN": 4.78}], "agreement": {"margin": 0.05, "all methods": {"on_each_member's_sign": {"agree": 9, "disagree": 0}, "on_each_pair's_order": {"agree": 35, "disagree": 1}}, "HISS against HSE06": {"on_each_member's_sign": {"agree": 9, "disagree": 0}, "on_each_pair's_order": {"agree": 35, "disagree": 1}, "mean_difference": 0.0944, "mean_absolute_difference_as_percent_of_the_mean_size": 2.7, "mean_absolute_difference_in_changes_between_members_as_percent_of_their_mean_size": 4.7}, "r²SCAN against HSE06": {"on_each_member's_sign": {"agree": 9, "disagree": 0}, "on_each_pair's_order": {"agree": 35, "disagree": 0, "too_close_to_tell": 1}, "mean_difference": 0.209, "mean_absolute_difference_as_percent_of_the_mean_size": 4.2, "mean_absolute_difference_in_changes_between_members_as_percent_of_their_mean_size": 6.7}}}, {"quantity": "the energy that passivation takes up, in eV, with atoms exchanged with their elements and the Fermi level at mid-gap in Ge", "methods_and_checks": ["Plane-wave PAW DFT, with waves that fade out about a cutoff of 510 eV and end at 561, the one k-point (¼, ¼, ¼) and 0.01 eV of Gaussian smearing. The meta-GGA r²SCAN and the screened hybrid HSE06 each relaxed all the atoms, at a fixed lattice. The learned potential PET-MAD proposed the forms. Each defect is in its lowest held charge, and a group such as OH is whole unless a note says otherwise. A layer's band edges are calculated apart, in the same functional on a k-mesh, and lined up by the potential at its inner atoms. They are the bulk material's, and lack a thin layer's confinement, though a monolayer's are those of the lone sheet. A crystal's have r²SCAN's shift from spin–orbit coupling, which nothing else has, and a glass's lie in the tails of its bands. Against 10 measured activation energies of H₂'s reaction with dangling bonds and of the H's loss, with zero-point terms, HSE06 was 0.35 eV off on average (16% of their size). That missed our marks, but beat predicting no change between like cases. The others' mean misses were: HISS 0.36 eV (17%), r²SCAN 0.39 eV (18%). At the Si and Ge of a channel, its barriers counted from H₂ in the gas were on average 0.33 eV too low (21%), and its energies to free an H atom 0.48 eV too high (18%). Some of the measured barriers count from H₂ dissolved in the oxide, which could move that first error by 0.1 eV (6%) either way. Those are all in Si, SiGe, SiC or SiO₂, and no other material's, passivant's or step's energy was checked. r²SCAN's anharmonic X–H stretches were on average 2.6% from 12 measured ones, some of them on free surfaces. That failed our check, as it did no better between like cases than predicting no change. Against 10 measured levels of dangling bonds at Si and SiC under SiO₂, HSE06 was 0.58 eV off on average (28% of the gap). That failed our check, as it did no better between like cases than predicting no change. On Si its +1/0 levels were on average 0.31 eV too low (28%), and its 0/−1 levels 0.13 eV too high (12%). On SiC those of a C adatom over a second-layer C, which may not be the measured centre, were 2.01 eV too high (62%). Against 46 measured levels of main-group defects in bulk crystals, placed in the middle of such stacks' channels, HSE06 gave a value for 43, and was 0.13 eV off on average (7% of the gap). That missed our marks, but beat predicting no change between like cases. Against 24 measured levels of transition metals placed likewise, HSE06 was 0.18 eV off on average (13% of the gap). That passed our check. Against 9 measured levels in insulators, which are less surely assigned, HSE06 gave a value for 7, and was 0.54 eV off on average (8% of the insulator's calculated gap), mostly too low. That missed our marks, but beat predicting no change between like cases. Against 36 measured valence offsets at insulators, HSE06 was 0.73 eV off on average (36% of their size), mostly too low. That missed our marks, but beat predicting no change between like cases. HSE06's isotropic hyperfine couplings were a median of 22% from 9 measured ones. That missed our marks, but beat predicting no change between like cases. For GeO₂ on Ge(001), the HSE06 barrier for holes from Ge into amorphous GeO₂, as a mean over its interfaces, is 0.64 eV (16%) under the median of 3 laboratories' measurements, which span 0.9 eV. "], "members": [{"member": "2 F", "HSE06": -7.01, "HISS": -7.43, "r²SCAN": -7.33}, {"member": "2 H", "HSE06": -0.7, "HISS": -0.78, "r²SCAN": -0.69}, {"member": "Cl", "note": "At mid-gap HSE06 has the charge 0 when bare, and +1 with the passivant. With the passivant: In HSE06 these atoms have left their sites in the clean stack, by up to 2.6 Å: in charge +1 and −1, Ge121. The energies and levels of such a charge include that rearrangement.", "HSE06": -1.31, "HISS": -1.53, "r²SCAN": -1.52}, {"member": "F", "note": "At mid-gap HSE06 has the charge 0 when bare, and +1 with the passivant.", "HSE06": -3.41, "HISS": -3.73, "r²SCAN": -3.5}, {"member": "H", "note": "At mid-gap HSE06 has the charge 0 when bare, and −1 with the passivant. In HSE06's charge +3 the passivant has left the vacancy's neighbours, and bonds only to O150. That charge's energies and levels are those of the open vacancy with the passivant beside it. In HSE06's charge +2 the passivant has left the vacancy's neighbours, and bonds only to O150. That charge's energies and levels are those of the open vacancy with the passivant beside it. In HSE06's charge 0 the passivant has left the vacancy's neighbours, and bonds only to O183. That charge's energies and levels are those of the open vacancy with the passivant beside it. In HSE06's charge −1 the passivant has left the vacancy's neighbours, and bonds only to O183. That charge's energies and levels are those of the open vacancy with the passivant beside it.", "HSE06": -0.08, "HISS": -0.16, "r²SCAN": -0.11}, {"member": "H and F", "HSE06": -3.88, "HISS": -4.17, "r²SCAN": -4.07}, {"member": "H and OH", "HSE06": -3.3, "HISS": -3.58, "r²SCAN": -3.45}, {"member": "N", "note": "At mid-gap HSE06 has the charge 0 when bare, and −1 with the passivant.", "HSE06": 0.6, "HISS": 0.57, "r²SCAN": 0.39}, {"member": "NH", "HSE06": -1.26, "HISS": -1.53, "r²SCAN": -1.32}], "agreement": {"margin": 0.05, "all methods": {"on_each_member's_sign": {"agree": 9, "disagree": 0}, "on_each_pair's_order": {"agree": 34, "disagree": 0, "too_close_to_tell": 2}}, "HISS against HSE06": {"on_each_member's_sign": {"agree": 9, "disagree": 0}, "on_each_pair's_order": {"agree": 35, "disagree": 0, "too_close_to_tell": 1}, "mean_difference": -0.221, "mean_absolute_difference_as_percent_of_the_mean_size": 9.2, "mean_absolute_difference_in_changes_between_members_as_percent_of_their_mean_size": 5.6}, "r²SCAN against HSE06": {"on_each_member's_sign": {"agree": 9, "disagree": 0}, "on_each_pair's_order": {"agree": 34, "disagree": 0, "too_close_to_tell": 2}, "mean_difference": -0.139, "mean_absolute_difference_as_percent_of_the_mean_size": 5.9, "mean_absolute_difference_in_changes_between_members_as_percent_of_their_mean_size": 4.6}}}, {"quantity": "the level +2/+1 with the passivant, in eV over the valence edge of Ge", "methods_and_checks": ["Plane-wave PAW DFT, with waves that fade out about a cutoff of 510 eV and end at 561, the one k-point (¼, ¼, ¼) and 0.01 eV of Gaussian smearing. The meta-GGA r²SCAN and the screened hybrid HSE06 each relaxed all the atoms, at a fixed lattice. The learned potential PET-MAD proposed the forms. Each defect is in its lowest held charge, and a group such as OH is whole unless a note says otherwise. A layer's band edges are calculated apart, in the same functional on a k-mesh, and lined up by the potential at its inner atoms. They are the bulk material's, and lack a thin layer's confinement, though a monolayer's are those of the lone sheet. A crystal's have r²SCAN's shift from spin–orbit coupling, which nothing else has, and a glass's lie in the tails of its bands. Against 10 measured activation energies of H₂'s reaction with dangling bonds and of the H's loss, with zero-point terms, HSE06 was 0.35 eV off on average (16% of their size). That missed our marks, but beat predicting no change between like cases. The others' mean misses were: HISS 0.36 eV (17%), r²SCAN 0.39 eV (18%). At the Si and Ge of a channel, its barriers counted from H₂ in the gas were on average 0.33 eV too low (21%), and its energies to free an H atom 0.48 eV too high (18%). Some of the measured barriers count from H₂ dissolved in the oxide, which could move that first error by 0.1 eV (6%) either way. Those are all in Si, SiGe, SiC or SiO₂, and no other material's, passivant's or step's energy was checked. r²SCAN's anharmonic X–H stretches were on average 2.6% from 12 measured ones, some of them on free surfaces. That failed our check, as it did no better between like cases than predicting no change. Against 10 measured levels of dangling bonds at Si and SiC under SiO₂, HSE06 was 0.58 eV off on average (28% of the gap). That failed our check, as it did no better between like cases than predicting no change. On Si its +1/0 levels were on average 0.31 eV too low (28%), and its 0/−1 levels 0.13 eV too high (12%). On SiC those of a C adatom over a second-layer C, which may not be the measured centre, were 2.01 eV too high (62%). Against 46 measured levels of main-group defects in bulk crystals, placed in the middle of such stacks' channels, HSE06 gave a value for 43, and was 0.13 eV off on average (7% of the gap). That missed our marks, but beat predicting no change between like cases. Against 24 measured levels of transition metals placed likewise, HSE06 was 0.18 eV off on average (13% of the gap). That passed our check. Against 9 measured levels in insulators, which are less surely assigned, HSE06 gave a value for 7, and was 0.54 eV off on average (8% of the insulator's calculated gap), mostly too low. That missed our marks, but beat predicting no change between like cases. Against 36 measured valence offsets at insulators, HSE06 was 0.73 eV off on average (36% of their size), mostly too low. That missed our marks, but beat predicting no change between like cases. HSE06's isotropic hyperfine couplings were a median of 22% from 9 measured ones. That missed our marks, but beat predicting no change between like cases. For GeO₂ on Ge(001), the HSE06 barrier for holes from Ge into amorphous GeO₂, as a mean over its interfaces, is 0.64 eV (16%) under the median of 3 laboratories' measurements, which span 0.9 eV. "], "members": [{"member": "2 H", "note": "In HSE06 these two charges are never the lowest together.", "TASK": 0.2, "r²SCAN": 0.06}, {"member": "H", "note": "In HSE06 these two charges are never the lowest together. In HSE06's charge +3 the passivant has left the vacancy's neighbours, and bonds only to O150. That charge's energies and levels are those of the open vacancy with the passivant beside it. In HSE06's charge +2 the passivant has left the vacancy's neighbours, and bonds only to O150. That charge's energies and levels are those of the open vacancy with the passivant beside it. In HSE06's charge 0 the passivant has left the vacancy's neighbours, and bonds only to O183. That charge's energies and levels are those of the open vacancy with the passivant beside it. In HSE06's charge −1 the passivant has left the vacancy's neighbours, and bonds only to O183. That charge's energies and levels are those of the open vacancy with the passivant beside it.", "HSE06": -1.44, "HISS": -1.46, "TASK": -2.1, "r²SCAN": -1.6}, {"member": "H and F", "note": "In HSE06 these two charges are never the lowest together.", "HSE06": 0.99, "HISS": 1.21, "TASK": 0.97, "r²SCAN": 0.67}, {"member": "H and OH", "note": "In HSE06 these two charges are never the lowest together.", "HSE06": 0.85, "HISS": 1.1, "TASK": 0.8, "r²SCAN": 0.5}]}, {"quantity": "the level +2/0 with the passivant, in eV over the valence edge of Ge", "methods_and_checks": ["Plane-wave PAW DFT, with waves that fade out about a cutoff of 510 eV and end at 561, the one k-point (¼, ¼, ¼) and 0.01 eV of Gaussian smearing. The meta-GGA r²SCAN and the screened hybrid HSE06 each relaxed all the atoms, at a fixed lattice. The learned potential PET-MAD proposed the forms. Each defect is in its lowest held charge, and a group such as OH is whole unless a note says otherwise. A layer's band edges are calculated apart, in the same functional on a k-mesh, and lined up by the potential at its inner atoms. They are the bulk material's, and lack a thin layer's confinement, though a monolayer's are those of the lone sheet. A crystal's have r²SCAN's shift from spin–orbit coupling, which nothing else has, and a glass's lie in the tails of its bands. Against 10 measured activation energies of H₂'s reaction with dangling bonds and of the H's loss, with zero-point terms, HSE06 was 0.35 eV off on average (16% of their size). That missed our marks, but beat predicting no change between like cases. The others' mean misses were: HISS 0.36 eV (17%), r²SCAN 0.39 eV (18%). At the Si and Ge of a channel, its barriers counted from H₂ in the gas were on average 0.33 eV too low (21%), and its energies to free an H atom 0.48 eV too high (18%). Some of the measured barriers count from H₂ dissolved in the oxide, which could move that first error by 0.1 eV (6%) either way. Those are all in Si, SiGe, SiC or SiO₂, and no other material's, passivant's or step's energy was checked. r²SCAN's anharmonic X–H stretches were on average 2.6% from 12 measured ones, some of them on free surfaces. That failed our check, as it did no better between like cases than predicting no change. Against 10 measured levels of dangling bonds at Si and SiC under SiO₂, HSE06 was 0.58 eV off on average (28% of the gap). That failed our check, as it did no better between like cases than predicting no change. On Si its +1/0 levels were on average 0.31 eV too low (28%), and its 0/−1 levels 0.13 eV too high (12%). On SiC those of a C adatom over a second-layer C, which may not be the measured centre, were 2.01 eV too high (62%). Against 46 measured levels of main-group defects in bulk crystals, placed in the middle of such stacks' channels, HSE06 gave a value for 43, and was 0.13 eV off on average (7% of the gap). That missed our marks, but beat predicting no change between like cases. Against 24 measured levels of transition metals placed likewise, HSE06 was 0.18 eV off on average (13% of the gap). That passed our check. Against 9 measured levels in insulators, which are less surely assigned, HSE06 gave a value for 7, and was 0.54 eV off on average (8% of the insulator's calculated gap), mostly too low. That missed our marks, but beat predicting no change between like cases. Against 36 measured valence offsets at insulators, HSE06 was 0.73 eV off on average (36% of their size), mostly too low. That missed our marks, but beat predicting no change between like cases. HSE06's isotropic hyperfine couplings were a median of 22% from 9 measured ones. That missed our marks, but beat predicting no change between like cases. For GeO₂ on Ge(001), the HSE06 barrier for holes from Ge into amorphous GeO₂, as a mean over its interfaces, is 0.64 eV (16%) under the median of 3 laboratories' measurements, which span 0.9 eV. "], "members": [{"member": "2 H", "HSE06": -0.1, "HISS": 0.08, "TASK": -0.15}, {"member": "H and F", "HSE06": -0.02, "HISS": 0.12, "TASK": -0.3, "r²SCAN": -0.28}, {"member": "H and OH", "HSE06": -0.13, "HISS": 0.02, "r²SCAN": -0.4}]}, {"quantity": "the level +1/0 with the passivant, in eV over the valence edge of Ge", "methods_and_checks": ["Plane-wave PAW DFT, with waves that fade out about a cutoff of 510 eV and end at 561, the one k-point (¼, ¼, ¼) and 0.01 eV of Gaussian smearing. The meta-GGA r²SCAN and the screened hybrid HSE06 each relaxed all the atoms, at a fixed lattice. The learned potential PET-MAD proposed the forms. Each defect is in its lowest held charge, and a group such as OH is whole unless a note says otherwise. A layer's band edges are calculated apart, in the same functional on a k-mesh, and lined up by the potential at its inner atoms. They are the bulk material's, and lack a thin layer's confinement, though a monolayer's are those of the lone sheet. A crystal's have r²SCAN's shift from spin–orbit coupling, which nothing else has, and a glass's lie in the tails of its bands. Against 10 measured activation energies of H₂'s reaction with dangling bonds and of the H's loss, with zero-point terms, HSE06 was 0.35 eV off on average (16% of their size). That missed our marks, but beat predicting no change between like cases. The others' mean misses were: HISS 0.36 eV (17%), r²SCAN 0.39 eV (18%). At the Si and Ge of a channel, its barriers counted from H₂ in the gas were on average 0.33 eV too low (21%), and its energies to free an H atom 0.48 eV too high (18%). Some of the measured barriers count from H₂ dissolved in the oxide, which could move that first error by 0.1 eV (6%) either way. Those are all in Si, SiGe, SiC or SiO₂, and no other material's, passivant's or step's energy was checked. r²SCAN's anharmonic X–H stretches were on average 2.6% from 12 measured ones, some of them on free surfaces. That failed our check, as it did no better between like cases than predicting no change. Against 10 measured levels of dangling bonds at Si and SiC under SiO₂, HSE06 was 0.58 eV off on average (28% of the gap). That failed our check, as it did no better between like cases than predicting no change. On Si its +1/0 levels were on average 0.31 eV too low (28%), and its 0/−1 levels 0.13 eV too high (12%). On SiC those of a C adatom over a second-layer C, which may not be the measured centre, were 2.01 eV too high (62%). Against 46 measured levels of main-group defects in bulk crystals, placed in the middle of such stacks' channels, HSE06 gave a value for 43, and was 0.13 eV off on average (7% of the gap). That missed our marks, but beat predicting no change between like cases. Against 24 measured levels of transition metals placed likewise, HSE06 was 0.18 eV off on average (13% of the gap). That passed our check. Against 9 measured levels in insulators, which are less surely assigned, HSE06 gave a value for 7, and was 0.54 eV off on average (8% of the insulator's calculated gap), mostly too low. That missed our marks, but beat predicting no change between like cases. Against 36 measured valence offsets at insulators, HSE06 was 0.73 eV off on average (36% of their size), mostly too low. That missed our marks, but beat predicting no change between like cases. HSE06's isotropic hyperfine couplings were a median of 22% from 9 measured ones. That missed our marks, but beat predicting no change between like cases. For GeO₂ on Ge(001), the HSE06 barrier for holes from Ge into amorphous GeO₂, as a mean over its interfaces, is 0.64 eV (16%) under the median of 3 laboratories' measurements, which span 0.9 eV. "], "members": [{"member": "2 H", "note": "In HSE06 these two charges are never the lowest together.", "HSE06": -0.55, "HISS": -0.46, "TASK": -0.5, "r²SCAN": -0.74}, {"member": "Cl", "note": "In HSE06 these two charges are never the lowest together. With the passivant: In HSE06 these atoms have left their sites in the clean stack, by up to 2.6 Å: in charge +1 and −1, Ge121. The energies and levels of such a charge include that rearrangement.", "HSE06": 0.74, "HISS": 1.05, "TASK": 0.79, "r²SCAN": 0.42}, {"member": "F", "HSE06": 0.51, "HISS": 0.81, "TASK": 0.59, "r²SCAN": 0.18}, {"member": "H", "note": "In HSE06 these two charges are never the lowest together. In HSE06's charge +3 the passivant has left the vacancy's neighbours, and bonds only to O150. That charge's energies and levels are those of the open vacancy with the passivant beside it. In HSE06's charge +2 the passivant has left the vacancy's neighbours, and bonds only to O150. That charge's energies and levels are those of the open vacancy with the passivant beside it. In HSE06's charge 0 the passivant has left the vacancy's neighbours, and bonds only to O183. That charge's energies and levels are those of the open vacancy with the passivant beside it. In HSE06's charge −1 the passivant has left the vacancy's neighbours, and bonds only to O183. That charge's energies and levels are those of the open vacancy with the passivant beside it.", "HSE06": 0.41, "HISS": 0.78, "TASK": 0.95, "r²SCAN": 0.12}, {"member": "H and F", "note": "In HSE06 these two charges are never the lowest together.", "HSE06": -1.02, "HISS": -0.98, "TASK": -1.57, "r²SCAN": -1.23}, {"member": "H and OH", "note": "In HSE06 these two charges are never the lowest together.", "HSE06": -1.11, "HISS": -1.05, "TASK": -1.67, "r²SCAN": -1.3}, {"member": "N", "note": "In HSE06 these two charges are never the lowest together.", "HSE06": 0.13, "HISS": 0.18, "TASK": -0.5, "r²SCAN": -0.23}], "agreement": {"margin": 0.05, "HISS against HSE06": {"on_each_member's_sign": {"agree": 7, "disagree": 0}, "on_each_pair's_order": {"agree": 20, "disagree": 0, "too_close_to_tell": 1}, "mean_difference": 0.174, "mean_absolute_difference_as_percent_of_the_mean_size": 27.3, "mean_absolute_difference_in_changes_between_members_as_percent_of_their_mean_size": 18.3}, "TASK against HSE06": {"on_each_member's_sign": {"agree": 6, "disagree": 1}, "on_each_pair's_order": {"agree": 18, "disagree": 2, "too_close_to_tell": 1}, "mean_difference": -0.146, "mean_absolute_difference_as_percent_of_the_mean_size": 55.0, "mean_absolute_difference_in_changes_between_members_as_percent_of_their_mean_size": 56.3}, "r²SCAN against HSE06": {"on_each_member's_sign": {"agree": 6, "disagree": 1}, "on_each_pair's_order": {"agree": 21, "disagree": 0}, "mean_difference": -0.27, "mean_absolute_difference_as_percent_of_the_mean_size": 42.3, "mean_absolute_difference_in_changes_between_members_as_percent_of_their_mean_size": 9.4}}}, {"quantity": "the level +1/−1 with the passivant, in eV over the valence edge of Ge", "methods_and_checks": ["Plane-wave PAW DFT, with waves that fade out about a cutoff of 510 eV and end at 561, the one k-point (¼, ¼, ¼) and 0.01 eV of Gaussian smearing. The meta-GGA r²SCAN and the screened hybrid HSE06 each relaxed all the atoms, at a fixed lattice. The learned potential PET-MAD proposed the forms. Each defect is in its lowest held charge, and a group such as OH is whole unless a note says otherwise. A layer's band edges are calculated apart, in the same functional on a k-mesh, and lined up by the potential at its inner atoms. They are the bulk material's, and lack a thin layer's confinement, though a monolayer's are those of the lone sheet. A crystal's have r²SCAN's shift from spin–orbit coupling, which nothing else has, and a glass's lie in the tails of its bands. Against 10 measured activation energies of H₂'s reaction with dangling bonds and of the H's loss, with zero-point terms, HSE06 was 0.35 eV off on average (16% of their size). That missed our marks, but beat predicting no change between like cases. The others' mean misses were: HISS 0.36 eV (17%), r²SCAN 0.39 eV (18%). At the Si and Ge of a channel, its barriers counted from H₂ in the gas were on average 0.33 eV too low (21%), and its energies to free an H atom 0.48 eV too high (18%). Some of the measured barriers count from H₂ dissolved in the oxide, which could move that first error by 0.1 eV (6%) either way. Those are all in Si, SiGe, SiC or SiO₂, and no other material's, passivant's or step's energy was checked. r²SCAN's anharmonic X–H stretches were on average 2.6% from 12 measured ones, some of them on free surfaces. That failed our check, as it did no better between like cases than predicting no change. Against 10 measured levels of dangling bonds at Si and SiC under SiO₂, HSE06 was 0.58 eV off on average (28% of the gap). That failed our check, as it did no better between like cases than predicting no change. On Si its +1/0 levels were on average 0.31 eV too low (28%), and its 0/−1 levels 0.13 eV too high (12%). On SiC those of a C adatom over a second-layer C, which may not be the measured centre, were 2.01 eV too high (62%). Against 46 measured levels of main-group defects in bulk crystals, placed in the middle of such stacks' channels, HSE06 gave a value for 43, and was 0.13 eV off on average (7% of the gap). That missed our marks, but beat predicting no change between like cases. Against 24 measured levels of transition metals placed likewise, HSE06 was 0.18 eV off on average (13% of the gap). That passed our check. Against 9 measured levels in insulators, which are less surely assigned, HSE06 gave a value for 7, and was 0.54 eV off on average (8% of the insulator's calculated gap), mostly too low. That missed our marks, but beat predicting no change between like cases. Against 36 measured valence offsets at insulators, HSE06 was 0.73 eV off on average (36% of their size), mostly too low. That missed our marks, but beat predicting no change between like cases. HSE06's isotropic hyperfine couplings were a median of 22% from 9 measured ones. That missed our marks, but beat predicting no change between like cases. For GeO₂ on Ge(001), the HSE06 barrier for holes from Ge into amorphous GeO₂, as a mean over its interfaces, is 0.64 eV (16%) under the median of 3 laboratories' measurements, which span 0.9 eV. "], "members": [{"member": "Cl", "note": "With the passivant: In HSE06 these atoms have left their sites in the clean stack, by up to 2.6 Å: in charge +1 and −1, Ge121. The energies and levels of such a charge include that rearrangement.", "HSE06": 0.58, "HISS": 0.83, "TASK": 0.47, "r²SCAN": 0.3}, {"member": "H", "note": "In HSE06's charge +3 the passivant has left the vacancy's neighbours, and bonds only to O150. That charge's energies and levels are those of the open vacancy with the passivant beside it. In HSE06's charge +2 the passivant has left the vacancy's neighbours, and bonds only to O150. That charge's energies and levels are those of the open vacancy with the passivant beside it. In HSE06's charge 0 the passivant has left the vacancy's neighbours, and bonds only to O183. That charge's energies and levels are those of the open vacancy with the passivant beside it. In HSE06's charge −1 the passivant has left the vacancy's neighbours, and bonds only to O183. That charge's energies and levels are those of the open vacancy with the passivant beside it.", "HSE06": 0.28, "HISS": 0.58, "TASK": 0.49, "r²SCAN": 0.04}, {"member": "N", "HSE06": 0.05, "HISS": 0.16, "TASK": -0.3, "r²SCAN": -0.17}], "agreement": {"margin": 0.05, "HISS against HSE06": {"on_each_member's_sign": {"agree": 2, "disagree": 0, "too_close_to_tell": 1}, "on_each_pair's_order": {"agree": 3, "disagree": 0}, "mean_difference": 0.22, "mean_absolute_difference_as_percent_of_the_mean_size": 72.5, "mean_absolute_difference_in_changes_between_members_as_percent_of_their_mean_size": 35.8}, "TASK against HSE06": {"on_each_member's_sign": {"agree": 2, "disagree": 0, "too_close_to_tell": 1}, "on_each_pair's_order": {"agree": 2, "disagree": 0, "too_close_to_tell": 1}, "mean_difference": -0.0833, "mean_absolute_difference_as_percent_of_the_mean_size": 73.6, "mean_absolute_difference_in_changes_between_members_as_percent_of_their_mean_size": 105.7}, "r²SCAN against HSE06": {"on_each_member's_sign": {"agree": 1, "disagree": 0, "too_close_to_tell": 2}, "on_each_pair's_order": {"agree": 3, "disagree": 0}, "mean_difference": -0.247, "mean_absolute_difference_as_percent_of_the_mean_size": 81.3, "mean_absolute_difference_in_changes_between_members_as_percent_of_their_mean_size": 11.3}}}, {"quantity": "the level 0/−1 with the passivant, in eV over the valence edge of Ge", "methods_and_checks": ["Plane-wave PAW DFT, with waves that fade out about a cutoff of 510 eV and end at 561, the one k-point (¼, ¼, ¼) and 0.01 eV of Gaussian smearing. The meta-GGA r²SCAN and the screened hybrid HSE06 each relaxed all the atoms, at a fixed lattice. The learned potential PET-MAD proposed the forms. Each defect is in its lowest held charge, and a group such as OH is whole unless a note says otherwise. A layer's band edges are calculated apart, in the same functional on a k-mesh, and lined up by the potential at its inner atoms. They are the bulk material's, and lack a thin layer's confinement, though a monolayer's are those of the lone sheet. A crystal's have r²SCAN's shift from spin–orbit coupling, which nothing else has, and a glass's lie in the tails of its bands. Against 10 measured activation energies of H₂'s reaction with dangling bonds and of the H's loss, with zero-point terms, HSE06 was 0.35 eV off on average (16% of their size). That missed our marks, but beat predicting no change between like cases. The others' mean misses were: HISS 0.36 eV (17%), r²SCAN 0.39 eV (18%). At the Si and Ge of a channel, its barriers counted from H₂ in the gas were on average 0.33 eV too low (21%), and its energies to free an H atom 0.48 eV too high (18%). Some of the measured barriers count from H₂ dissolved in the oxide, which could move that first error by 0.1 eV (6%) either way. Those are all in Si, SiGe, SiC or SiO₂, and no other material's, passivant's or step's energy was checked. r²SCAN's anharmonic X–H stretches were on average 2.6% from 12 measured ones, some of them on free surfaces. That failed our check, as it did no better between like cases than predicting no change. Against 10 measured levels of dangling bonds at Si and SiC under SiO₂, HSE06 was 0.58 eV off on average (28% of the gap). That failed our check, as it did no better between like cases than predicting no change. On Si its +1/0 levels were on average 0.31 eV too low (28%), and its 0/−1 levels 0.13 eV too high (12%). On SiC those of a C adatom over a second-layer C, which may not be the measured centre, were 2.01 eV too high (62%). Against 46 measured levels of main-group defects in bulk crystals, placed in the middle of such stacks' channels, HSE06 gave a value for 43, and was 0.13 eV off on average (7% of the gap). That missed our marks, but beat predicting no change between like cases. Against 24 measured levels of transition metals placed likewise, HSE06 was 0.18 eV off on average (13% of the gap). That passed our check. Against 9 measured levels in insulators, which are less surely assigned, HSE06 gave a value for 7, and was 0.54 eV off on average (8% of the insulator's calculated gap), mostly too low. That missed our marks, but beat predicting no change between like cases. Against 36 measured valence offsets at insulators, HSE06 was 0.73 eV off on average (36% of their size), mostly too low. That missed our marks, but beat predicting no change between like cases. HSE06's isotropic hyperfine couplings were a median of 22% from 9 measured ones. That missed our marks, but beat predicting no change between like cases. For GeO₂ on Ge(001), the HSE06 barrier for holes from Ge into amorphous GeO₂, as a mean over its interfaces, is 0.64 eV (16%) under the median of 3 laboratories' measurements, which span 0.9 eV. "], "members": [{"member": "Cl", "note": "In HSE06 these two charges are never the lowest together. With the passivant: In HSE06 these atoms have left their sites in the clean stack, by up to 2.6 Å: in charge +1 and −1, Ge121. The energies and levels of such a charge include that rearrangement.", "HSE06": 0.41, "HISS": 0.62, "TASK": 0.14, "r²SCAN": 0.19}, {"member": "F", "HSE06": 0.57, "HISS": 0.82, "TASK": 0.52}, {"member": "H", "note": "In HSE06 these two charges are never the lowest together. In HSE06's charge +3 the passivant has left the vacancy's neighbours, and bonds only to O150. That charge's energies and levels are those of the open vacancy with the passivant beside it. In HSE06's charge +2 the passivant has left the vacancy's neighbours, and bonds only to O150. That charge's energies and levels are those of the open vacancy with the passivant beside it. In HSE06's charge 0 the passivant has left the vacancy's neighbours, and bonds only to O183. That charge's energies and levels are those of the open vacancy with the passivant beside it. In HSE06's charge −1 the passivant has left the vacancy's neighbours, and bonds only to O183. That charge's energies and levels are those of the open vacancy with the passivant beside it.", "HSE06": 0.14, "HISS": 0.38, "TASK": 0.04, "r²SCAN": -0.04}, {"member": "N", "note": "In HSE06 these two charges are never the lowest together.", "HSE06": -0.03, "HISS": 0.14, "TASK": -0.09, "r²SCAN": -0.11}]}]}